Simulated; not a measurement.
{"formula": "Nd2SiO5", "space_group": "P2_1/c", "property": "lattice thermal conductivity", "of": {"temperature_K": 300}, "method": {"name": "the phonons' Boltzmann equation with three-phonon, four-phonon and isotope scattering, and wave-like tunnelling between branches, on forces from r²SCAN", "program": "Our DFT code, phono3py 4.13 and FourPhonon 1.3, with our own scripts for the force constants", "known_error": "In our test of r²SCAN near 300 K on 44 crystals that are bonded in three dimensions, it lay typically 13% above single crystals' measured values and 50% above polycrystals', and one in ten was off by a factor of 2."}, "notes": ["The crystal is taken as perfectly ordered, and any mixing of its elements on one kind of site, as in a solid solution, would usually lower the conductivity, and greatly if their masses differ widely.", "The conductivity is a mean over directions, for the perfect lattice as it is at 0 K, whether or not that survives to this temperature.", "The force constants were fitted to the forces in 70 randomly displaced supercells, with Born charges found by perturbation theory in our DFT code with r²SCAN.", "The strongest bonds set the cubic forces' share, which says little of a loosely held atom.", "The carriers' medians are weighted by the heat that each mode carries, and that of the free path needn't be the product of the other two. These medians follow whichever modes still carry the heat, so more scattering can raise them.", "Branches are counted from the lowest at each wavevector.", "The phonons' mesh has 175 wavevectors, and a listed mode's share of the heat is that of all its equivalent wavevectors together. The modes nearest Γ also stand for the longer waves that the mesh misses, so their shares, and those of the lowest frequencies, depend on the mesh.", "Tunnelling between branches is in the conductivity, and is left out of the shares of the heat and of the medians.", "The 4f levels of Nd, which scatter phonons and hold heat in a real crystal, are left out.", "An element's sites are numbered in the order in which the structure lists them.", "Wavevectors q are in the reciprocal axes of the conventional cell.", "Our tests of these vibrations against measurement had no crystal with a partly filled 4f shell in the core.", "The remaining notes are on the crystal's structure and ground state.", "Nd is calculated as trivalent, with its 4f electrons held in the core, so their moment and levels are left out. Its PAW file is pslibrary's, regenerated with an added f projector that was set by agreement with VASP.", "The gap in r²SCAN is usually too narrow, but the 4f levels that are left out, above all Pr's and Tb's, can really lie inside a wide gap, and make the real one narrower still."], "caution": "The crystal's structure or ground state is in some doubt; see the notes after the results.", "structure": {"cell": {"a": 9.267, "b": 7.298, "c": 6.899, "beta": 108.3}, "sites": [["Nd", "4e", 0.0218, 0.124, 0.2348], ["Nd", "4e", 0.39, 0.1522, 0.0923], ["Si", "4e", 0.2985, 0.5826, 0.0436], ["O", "4e", 0.1169, 0.1231, 0.9536], ["O", "4e", 0.1182, 0.6347, 0.9937], ["O", "4e", 0.2956, 0.0692, 0.3655], ["O", "4e", 0.3653, 0.0389, 0.7512], ["O", "4e", 0.4069, 0.7434, 0.5584]], "relaxed_in": "r²SCAN", "starting_structure": "a calculated one from the Materials Project"}, "values": {"conductivity_W_per_m_K": 3.3, "conductivity_by_axis_W_per_m_K": {"a": 3.3, "b": 2.8, "c": 3.8}, "principal_conductivities_W_per_m_K": [2.8, 3.2, 4.0], "isotopically_pure_conductivity_W_per_m_K": 3.4, "conductivity_in_100_nm_grains_W_per_m_K": 2.5, "conductivity_by_axis_within_one_100_nm_grain_W_per_m_K": {"a": 2.3, "b": 2.1, "c": 2.8}, "frequency_below_which_heat_is_carried_in_100_nm_grains_cm-1": {"50%": 64, "90%": 209}, "percent_of_heat_by_the_lowest_three_branches_in_100_nm_grains": 66, "lattice_thermal_diffusivity_mm2_per_s": 1.5, "isochoric_heat_capacity_MJ_per_m3_K": 2.21, "heat_carriers": {"median_free_path_nm": 31, "median_speed_km_per_s": 3.1, "median_lifetime_ps": 8.9, "percent_of_heat_capacity_that_carries_half_the_heat": 0.55}, "frequency_below_which_heat_is_carried_cm-1": {"50%": 51, "90%": 150}, "percent_of_heat_by_frequency_cm-1": {"0 to 50": 50, "50 to 100": 32, "100 to 150": 8, "150 to 200": 3, "200 to 250": 1, "250 to 300": 1, "over 300": 5}, "percent_of_heat_by_branch": {"1": 24, "2": 28, "3": 23, "4": 2, "5": 2, "6": 1, "7 to 96": 19}, "modes_that_carry_the_most_heat": [{"branch": 3, "at": "q = (1/5, 0, 0)", "equivalent_wavevectors": 2, "frequency_cm-1": 44, "speed_km_per_s": 5.7, "lifetime_ps": 23, "percent_of_heat": 4.6}, {"branch": 3, "at": "q = (0, 0, 1/7)", "equivalent_wavevectors": 2, "frequency_cm-1": 48, "speed_km_per_s": 6.4, "lifetime_ps": 17, "percent_of_heat": 4.1}, {"branch": 2, "at": "q = (1/5, 0, 0)", "equivalent_wavevectors": 2, "frequency_cm-1": 27, "speed_km_per_s": 3.5, "lifetime_ps": 41, "percent_of_heat": 3.1}, {"branch": 1, "at": "q = (0, 1/5, 0)", "equivalent_wavevectors": 2, "frequency_cm-1": 29, "speed_km_per_s": 3.1, "lifetime_ps": 39, "percent_of_heat": 3.1}, {"branch": 2, "at": "q = (0, 0, 1/7)", "equivalent_wavevectors": 2, "frequency_cm-1": 26, "speed_km_per_s": 3.5, "lifetime_ps": 41, "percent_of_heat": 3.0}, {"branch": 2, "at": "q = (0, 1/5, 0)", "equivalent_wavevectors": 2, "frequency_cm-1": 35, "speed_km_per_s": 3.6, "lifetime_ps": 24, "percent_of_heat": 2.6}, {"branch": 3, "at": "q = (0, 1/5, 1/7)", "equivalent_wavevectors": 4, "frequency_cm-1": 67, "speed_km_per_s": 5.2, "lifetime_ps": 7.5, "percent_of_heat": 2.5}, {"branch": 2, "at": "q = (1/5, 0, −1/7)", "equivalent_wavevectors": 2, "frequency_cm-1": 28, "speed_km_per_s": 3.1, "lifetime_ps": 40, "percent_of_heat": 2.4}], "heat_capacity_weighted_anharmonic_linewidth_percent_of_frequency": 2.4, "cubic_forces_at_classical_thermal_displacements_percent_of_harmonic": 13, "four_phonon_percent_of_heat_carrying_phonons_scattering": 6, "tunnelling_percent_of_conductivity": 14}, "measured": ["Measured: thermal conductivity 2.26 W/(m K) (polycrystal, 295 K, hot disk)."], "ground_state": {"method": "r²SCAN", "program": "our DFT code", "energy_above_hull_meV_per_atom": 0, "magnetic_order_without_4f_moments": "none"}, "notes_on_the_results": {"notes": ["The direction of the lowest principal value lies along b.", "The conductivity would be 6% higher without four-phonon scattering, and unchanged in the relaxation-time approximation.", "Our own correction for the longest sound waves, which phono3py's mesh samples poorly, gives 16% of the conductivity.", "The grains' walls are taken to scatter every phonon. The conductivity in grains includes 0.48 W/(m K) of tunnelling, which was calculated again with the walls' scattering added to the modes' widths. The values by axis within one grain include tunnelling.", "Tunnelling isn't calculated again for the mean values without four-phonon scattering and with one isotope of each element, but is held at 0.48 W/(m K).", "By the fitted force constants, the lowest optical mode at Γ is 91 cm⁻¹, with 77% of its kinetic energy on Nd (59% on Nd1 and 17% on Nd2) and 19% on O; and the lowest mode of the waves that double the cell, at q = (1/2, 1/2, 0), is 39 cm⁻¹, with 77% of its kinetic energy on Nd (58% on Nd2 and 19% on Nd1) and 18% on O. Under 40 cm⁻¹ the fit can be off by tens of cm⁻¹, and can hide a weak instability. A mode can be low because its atoms are heavy, so these shares needn't show which atom is held most loosely.", "A separate calculation of its harmonic spectrum, by frozen waves, found no imaginary mode at its own wavevectors.", "The remaining notes are on the crystal's structure and ground state.", "Learned potentials relaxed some other structures of this formula and put them higher, and DFT didn't calculate them, so one may still be lower."]}, "run_times": {"this_property": ["Drawing of randomly displaced supercells: 5 s on 4 vCPUs (AMD EPYC).", "Our DFT code, r²SCAN single point, 74 runs: from 10 s (96 atoms, 2 k-points) to 51 s (160 atoms, 6 k-points) on 16 vCPUs, summing to 28 min.", "Our DFT code, r²SCAN DFPT permittivity and Born charges with their ground state (32 atoms, 24 k-points): 3.2 min on 16 vCPUs (AMD EPYC).", "phono3py and FourPhonon, phonon Boltzmann transport with three-phonon scattering and randomly sampled four-phonon processes, after a fit of force constants to given forces (32 atoms, 175 three-phonon q-points): 15 min on 16 vCPUs (AMD EPYC).", "Together these used 12 vCPU-hours."]}}